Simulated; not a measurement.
{"formula": "SrCd2P2", "space_group": "P-3m1", "property": "orbital make-up of the electronic states", "method": {"name": "r²SCAN, with Löwdin's projections of the states", "program": "our DFT code", "known_error": "In our tests on 61 crystals, our DFT code and VASP agreed within 0.05 eV on a centre and 1 point on a share nine times in ten, but another choice of orbitals often changes a share by 10 to 60% of itself, and typically moves a centre by 0.1 eV, or by 0.3 for an early metal's d and 0.7 for a metal's p."}, "notes": ["Our DFT code projects the states on free atoms' orbitals, made orthogonal by Löwdin's method, and our own script averages over energy, so counts and shares are approximate.", "A shell's centre is the mean energy of the middle 80% of its filled states, over all its element's atoms, and its marks are the means around their 10% and 90% points. Its count includes its share of the bonds, so a formally empty shell has one too.", "In our tests against measurement (in arXiv:1505.05245 and arXiv:2007.11150), r²SCAN put the d states of Zn and Cd 1.6 to 3.2 eV too high.", "Energies are from the valence-band top, and states are counted down to −17 eV. A shell may have gaps between its marks, so its centre is a mean and needn't be a level. Weight in a distant band can pull a mark far out, and the centre too.", "The shares of the highest filled and the lowest empty state are means over any states that are degenerate with them. Those within 0.3 eV can differ, since a flatter band nearby can outweigh that state.", "The empty d shell of Sr is projected on for the shares, and not for the counts.", "The d shell of Sr is wide enough to take in part of the neighbours' states, so its weight in the filled states can be too high.", "The remaining notes are on the crystal's structure and ground state.", "The gap in r²SCAN is typically 20 to 30% too narrow, by our tests."], "caution": "Some of these results are doubtful; see the notes after them.", "structure": {"cell": {"a": 4.355, "c": 7.301}, "sites": [["Sr", "1a", 0, 0, 0], ["Cd", "2d", "1/3", "2/3", 0.3652], ["P", "2d", "1/3", "2/3", 0.7457]], "relaxed_in": "r²SCAN", "starting_structure": "a calculated one from the Materials Project"}, "values": {"filled_shells": {"Cd 4d": {"electrons_per_atom": 10.0, "centre_eV": -8.75, "lower_mark_eV": -9.3, "upper_mark_eV": -8.2}, "P 3p": {"electrons_per_atom": 4.8, "centre_eV": -2.24, "lower_mark_eV": -4.7, "upper_mark_eV": -0.9}}, "shares_within_0.3_eV_of_the_valence_band_top_percent": {"P 3p": 89, "Cd 4d": 4, "Sr 4d": 3, "the rest": 3}, "shares_within_0.3_eV_of_the_conduction_band_bottom_percent": {"Sr 4d": 6, "P 3p": 6, "the rest": 87}, "shares_of_the_highest_filled_state_percent": {"P 3p": 93, "Cd 4d": 5, "the rest": 2}, "shares_of_the_lowest_empty_state_percent": {"P 3p": 4, "Sr 4d": 2, "the rest": 94}}, "ground_state": {"method": "r²SCAN", "program": "our DFT code", "energy_above_hull_meV_per_atom": 0, "magnetic_order": "none"}, "notes_on_the_results": {"notes": ["The rest of the states lies in shells that aren't named, such as most elements' outer s, or in no orbital, as between the atoms. At the conduction-band bottom it is so large that the named shells are a poor description. Most metals' empty p shells aren't projected on, so their neighbours' counts and shares take in part of that weight."]}, "run_times": {"this_property": ["Our DFT code, r²SCAN single point with density of states, 2 runs (5 atoms, 196 k-points, 1,800-point k-mesh for the density of states): 9 to 16 s each on 4 vCPUs (AMD EPYC).", "Of these, the runs added for the analysis of the shells (methods run: r²SCAN) used 36 vCPU-seconds.", "Of these, the runs added for the analysis of the band edges (methods run: r²SCAN) used 64 vCPU-seconds.", "A calculation may also rest on runs that weren't added for it."]}}